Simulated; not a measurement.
{"formula": "Ag2WO4", "space_group": "Pnnm", "property": "a calculation that gave no result", "of": "the optical frequencies, with the atoms that move in each", "method": {"name": "lattice dynamics at Γ, starting from the crystal as relaxed in LAK", "program": "VASP 6.6.1", "in_general": "The harmonic frequencies at the zone centre of the primitive cell are calculated in the ground state's own method and magnetic order, for a metal or an insulator. They leave out the longitudinal shift, anharmonicity and the rest of the zone, so they can't show that a crystal is stable. Against 15 or more crystals' measurements, r²SCAN's and HSE06's highest frequency was typically 2 or 3% off, more if soft. Our DFT code gives the force constants, or VASP the forces on displaced atoms, from which our own scripts take them. The scripts impose the crystal's symmetry and the acoustic sum rule, and find the modes."}, "notes": ["Its times may leave out other runs that it had begun."], "structure": {"cell": {"a": 6.035, "b": 10.616, "c": 12.682}, "sites": [["Ag", "2a", 0, 0, 0], ["Ag", "2c", 0, 0.5, 0], ["Ag", "4e", 0, 0, 0.3087], ["Ag", "8h", 0.0043, 0.246, 0.1693], ["W", "4f", 0, 0.5, 0.3579], ["W", "4g", 0.4993, 0.2612, 0], ["O", "4g", 0.2616, 0.3638, 0], ["O", "4g", 0.3442, 0.913, 0], ["O", "8h", 0.1615, 0.1808, 0.3912], ["O", "8h", 0.181, 0.6409, 0.3924], ["O", "8h", 0.187, 0.4213, 0.2709]], "relaxed_in": "LAK", "starting_structure": "a calculated one from the Materials Project"}, "notes_on_the_results": {"notes": ["It was stopped before it finished."]}, "run_times": {"this_calculation": ["VASP, LAK forces in one displaced cell for Γ phonons, 86 runs (56 atoms, 24 k-points): 35 min to 2.5 h each on 16 vCPUs, summing to 76 h."]}}